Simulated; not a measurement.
{"material": "amorphous Si₄₉C₄₀N₁₁ at 2.613 g/cm³", "nominal_atomic_percent": {"C": 40.0, "N": 11.0, "Si": 49.0}, "how_its_cells_were_made": "Learned potentials (NEPs) cooled 6 melts of about 100 atoms (starting temperature 3500 to 4500 K) at 8.9 to 120 K/ps, at the stated density. Of several coolings of each, the amorphous one of lowest energy was annealed by the learned potential PET-MAD. The amorphous ones were 6 from the NEP fitted to PBEsol. VASP, in r²SCAN+rVV10 without spin, then relaxed each glass's atoms at 0 K. Springs hindered gas molecules from forming while it was hot. The density is an input. So fast a quench leaves far more dangling bonds than a real film has, and the composition may really crystallise or unmix.", "cell": "Number 5 of 6. One cell's values scatter about the glass's.", "atoms_in_the_cell": {"C": 39, "N": 10, "Si": 48}, "structure": {"method": "A learned potential's quench, last relaxed in r²SCAN+rVV10 by our DFT code.", "cubic_cell_side_angstrom": 10.753, "positions_angstrom": {"C": [[7.33, 7.25, 2.64], [1.36, 5.53, 5.74], [5.57, 9.27, 8.98], [8.76, 5.05, 1.85], [3.83, 5.77, 3.3], [4.14, 1.18, 7.73], [9.99, 3.65, 7.7], [8.18, 7.51, 10.35], [5.61, 1.78, 10.45], [2.72, 7.35, 8.31], [3.42, 0.09, 4.76], [7.72, 2.51, 4.78], [1.7, 4.18, 8.55], [9.98, 7.97, 2.34], [7.17, 2.29, 7.66], [0.55, 6.46, 10.61], [0.0, 9.25, 9.34], [1.16, 9.79, 6.67], [5.28, 1.06, 3.02], [6.92, 9.98, 1.18], [4.42, 7.87, 0.76], [9.29, 5.56, 4.68], [10.39, 2.76, 3.23], [10.71, 6.93, 7.87], [0.44, 10.39, 4.11], [0.08, 3.32, 0.31], [5.87, 5.19, 0.83], [4.92, 4.06, 8.61], [7.77, 4.26, 9.79], [10.56, 0.27, 1.1], [8.22, 0.06, 9.74], [2.57, 7.78, 4.84], [4.61, 6.11, 6.01], [1.44, 2.12, 5.98], [6.26, 0.24, 5.76], [4.64, 2.98, 5.54], [9.45, 0.24, 6.73], [2.71, 10.74, 10.49], [8.01, 1.97, 1.51]], "N": [[1.95, 1.68, 2.72], [5.21, 8.71, 3.68], [1.63, 8.76, 1.71], [5.81, 6.54, 8.92], [0.34, 1.14, 8.89], [9.73, 8.04, 5.32], [0.94, 5.61, 2.51], [2.93, 4.83, 0.34], [6.43, 4.83, 4.01], [7.24, 4.93, 6.84]], "Si": [[3.25, 3.78, 9.5], [8.97, 7.34, 3.88], [6.24, 1.07, 1.37], [5.21, 10.31, 4.4], [0.88, 1.59, 4.17], [6.94, 5.42, 2.42], [8.62, 2.29, 3.22], [0.73, 7.29, 1.53], [10.39, 6.49, 6.05], [0.49, 1.98, 1.67], [9.63, 10.6, 8.62], [4.15, 5.9, 1.29], [3.75, 1.36, 9.68], [5.98, 3.67, 10.23], [2.83, 6.68, 6.45], [8.19, 3.82, 7.97], [6.04, 8.51, 2.09], [4.6, 7.79, 9.4], [0.89, 3.89, 6.79], [0.22, 9.66, 2.37], [5.65, 5.52, 7.53], [5.28, 2.69, 7.39], [8.66, 7.1, 1.36], [10.1, 4.73, 3.16], [3.4, 0.59, 2.87], [3.15, 9.51, 1.11], [3.32, 1.57, 6.02], [0.92, 10.68, 10.25], [9.97, 7.51, 9.55], [1.19, 4.89, 0.68], [0.56, 0.83, 7.06], [10.29, 9.68, 5.64], [0.24, 3.07, 9.13], [7.08, 9.28, 10.11], [6.82, 1.11, 9.05], [4.33, 7.35, 4.37], [1.15, 8.53, 8.01], [7.83, 1.19, 6.27], [5.89, 1.92, 4.63], [5.52, 10.59, 7.71], [4.78, 4.75, 4.67], [2.06, 6.06, 3.98], [8.65, 0.3, 0.81], [7.71, 4.55, 5.18], [1.36, 6.07, 8.87], [2.06, 9.6, 5.05], [8.84, 3.69, 0.56], [6.98, 6.03, 10.11]]}}, "density": {"method": "It's an input.", "g_per_cm3": 2.61}, "pressure": {"method": "The static pressure at that density, in r²SCAN+rVV10 by our DFT code.", "known_error": "It was within 1.5 GPa of VASP's in 19 films. It depends on the quench, and isn't a prediction of a deposited film's stress.", "caution": "Some of these results are doubtful; see the notes after them.", "gpa": -14.3, "notes_on_the_results": {"caution": ["At this density the quenched network is strongly stretched, so the values below aren't those of a film that is free of stress."]}}, "thermal_conductivity": {"method": "Calculated by the harmonic theory of Allen and Feldman, in r²SCAN+rVV10 without spin, by our plane-wave PAW DFT code. That relaxed the cell's atoms again at its volume, to 0.003 eV/Å, and found its force constants by perturbation theory, at 500 eV and the k-point (¼, ¼, ¼). They were interpolated to 4×4×4 wavevectors, with the long-ranged forces of the Born charges. A mode's diffusivity sums its couplings to the others by the heat flux, and we gave that sum's delta function a Gaussian's standard deviation of 1.7 meV, which is four spacings of the lower half of the modes. The modes have Bose–Einstein statistics, and the structure is frozen at every temperature. Anharmonicity, the long free paths of sound waves, any electrons' heat and a film's interfaces are left out.", "known_error": "It failed its check, and can read far too low. For 17 films of silicon nitride, silicon and carbon at room temperature, it gave a median 0.7 of the measured value, and 0.4 to 1.0 for eight in ten. It told them apart no better than one constant does. Hydrogenated silicon came out at a third of the measured value, and a bulk diamond-like carbon at under a tenth. Three carbon films read 0.8 to 1.5 at room temperature, and 0.4 to 0.9 at 100 K.", "cautions": ["Some of these results are doubtful; see the notes after them."], "at_300_k_w_per_m_k": 1.36, "along_x_y_and_z_at_300_k_w_per_m_k": [1.31, 1.25, 1.51], "by_temperature_w_per_m_k": {"100 K": 0.548, "150 K": 0.86, "200 K": 1.09, "250 K": 1.25, "300 K": 1.36, "400 K": 1.5, "500 K": 1.58, "600 K": 1.63}, "notes_on_the_results": {"cautions": ["In this cell, halving or doubling the Gaussian changes the value at 300 K by 16%.", "In this cell, halving or doubling the Gaussian changes the value at 100 K by 33%."]}}, "dielectric_response": {"method": "Perturbation theory in r²SCAN+rVV10 by our DFT code, on a shifted 2×2×2 mesh, with the ions' part from the harmonic modes at Γ. One soft mode can dominate that part in a cell.", "known_error": "These weren't checked against measurements, and defect levels in a quenched cell's gap can inflate them. In 16 cells the electronic constant was a median 7% above that of a method in VASP, and the static one 11%.", "electronic_dielectric_constant": 7.22, "static_dielectric_constant": 11.7, "mean_born_charges_e": {"C": -2.61, "N": -3.0, "Si": 2.74}}, "run_times": ["r²SCAN+rVV10 relaxation, perturbation theory with a field and Allen–Feldman sums in our DFT code (97 atoms): 619 s on 16 vCPUs (AMD EPYC)."]}